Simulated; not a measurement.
{"formula": "LaRu2", "space_group": "Fd-3m", "property": "altermagnetism and spin splitting", "method": {"name": "r²SCAN", "program": "dft", "known_error": "Its classing of a given order agreed with a second analysis for all 137 antiferromagnets in our tests, so it is as sure as the calculated order and structure."}, "notes": ["The remaining notes are on the crystal's structure and ground state.", "A real form can lie above another if it is made at high pressure or temperature. DFT can also misrank two forms, as r²SCAN puts rutile above anatase, and hcp Co above bcc."], "caution": "The crystal's structure or ground state is in some doubt; see the notes after the results.", "structure": {"origin_choice": 2, "cell": {"a": 7.69}, "sites": [["La", "8a", 0.125, 0.125, 0.125], ["Ru", "16d", 0.5, 0.5, 0.5]], "relaxed_in": "r²SCAN", "starting_structure": "a measured one from the Crystallography Open Database"}, "values": {"is_altermagnet": false, "largest_spin_moment_within_a_sphere_μB": 0.58}, "ground_state": {"method": "r²SCAN", "program": "dft", "energy_above_hull_meV_per_atom": 62, "magnetic_order": "antiferromagnetic", "kind_of_order_is_decided_in_this_method": false}, "notes_on_the_results": {"notes": ["In the calculated order, spins are parallel out to 2.72 Å, and opposed in half of the Ru–Ru pairs at 4.71 Å and in half at 5.44 Å. The real crystal's pattern can be another.", "It isn't an altermagnet, since a translation takes one spin's atoms to the other's, which makes the two spins' bands the same at every k-point. None of the orders that were searched is one.", "The remaining notes are on the crystal's structure and ground state.", "Another structure of this formula, one built by analogy with a form of LaOs₂, in space group P6_3/mmc, lies 25 meV per atom below the crystal.", "The magnetic order is undecided, since the lowest states are too close to rank with confidence. DFT often gives a metal weak moments that the real one lacks, so this one's may not be real.", "In its magnetic order, a distortion strains the crystal by up to 2.2%, which is averaged out in the structure that is given.", "The ground state leaves out spin–orbit coupling, which is strong on Ru, and can change or remove the moments, and with them the order and any gap."]}}